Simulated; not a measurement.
{"formula": "V2Se3", "space_group": "C2/m", "property": "band gap and magnetic moments under pressure", "method": {"name": "r²SCAN+rVV10, from cells of slightly less and more volume with the shape and atoms relaxed, at 0 K", "program": "dft", "known_error": "In our tests of r²SCAN on nine mostly stiff crystals without moments, the gap's dE/d ln V was on average 1.0 eV from the measured one and its dE/dP 7 meV per GPa, though a soft crystal's error per GPa can be many times that, and those tests say nothing of a magnet's slopes."}, "notes": ["Its molecules, chains or layers are only weakly bound to one another, so the modulus, and any slope per GPa, is rough.", "The remaining notes are on the crystal's structure and ground state.", "Without a U, the gap in r²SCAN+rVV10 of a compound with moments on an open d shell can be several times too narrow.", "r²SCAN+rVV10 can choose the wrong magnetic order, or give one to a crystal that really has none."], "caution": "Some of these results are doubtful; see the notes after them.", "values": {"gap_slope_with_pressure_meV_per_GPa": -41.6, "gap_slope_with_log_volume_eV": 1.3, "least_direct_gap_slope_with_log_volume_eV": 0.59, "log_moment_slope_with_log_volume": 1.22, "hydrostatic_bulk_modulus_GPa": 31.3}, "structure": {"cell": {"a": 13.128, "b": 3.243, "c": 11.438, "beta": 123.93}, "sites": [["V", "4i", 0.0824, 0, 0.1363], ["V", "4i", 0.2584, 0, 0.6038], ["Se", "4i", 0.0831, 0, 0.356], ["Se", "4i", 0.3103, 0, 0.2938], ["Se", "4i", 0.398, 0, 0.0257]], "relaxed_in": "r²SCAN+rVV10", "starting_structure": "a calculated one, made by putting other elements into a structure from the Materials Project or the Crystallography Open Database and relaxing it with the learned potential PET-OMat"}, "ground_state": {"method": "r²SCAN+rVV10", "program": "dft", "energy_above_hull_meV_per_atom": 158, "band_gap_eV": 0.37, "magnetic_order": "antiferromagnetic"}, "notes_on_the_results": {"notes": ["With 1% less and more volume (steps of 0.01 in ln V), and the shape and atoms relaxed, in the same magnetic order, the pressure changes by +0.33 and −0.30 GPa, which is a bulk modulus of 31.3 GPa. Each 1% of volume changes a by 0.72%, b by 0.13% and c by 0.39%, and the angles too.", "The r²SCAN+rVV10 gap changes by −13 meV when squeezed and by +13 meV when stretched, so dE/d ln V is 1.30 eV and dE/dP is −41.6 meV per GPa.", "The least direct gap changes by −6 meV when squeezed and by +6 meV when stretched, so its dE/d ln V is 0.59 eV and its dE/dP is −18.9 meV per GPa.", "The integral of the spin density's size, which is 0.54 μB per atom, changes by −1.23% when squeezed and by +1.21% when stretched, so d ln m/d ln V is 1.22.", "A slope of under 1 eV in the volume is within the method's error, so even its sign is unsure.", "The remaining notes are on the crystal's structure and ground state.", "Another structure of this formula, one built by analogy in space group P-1, lies 151 meV per atom below the crystal.", "In its magnetic order, a distortion strains the crystal by up to 0.3% and shifts atoms by up to 0.04 Å, which is averaged out in the structure that is given."]}, "run_times": {"this_property": ["r²SCAN+rVV10 relaxation in a fixed cell, 9 runs (20 atoms, 108 k-points, spin-polarised): from 40 s (1 step) to 1.7 min (6 steps) on 16 vCPUs (AMD EPYC), summing to 11 min.", "r²SCAN+rVV10 single point with band energies, 3 runs (20 atoms, 108 k-points, bands at 77 k-points, spin-polarised): 47 to 83 s each on 16 vCPUs, summing to 3.0 min.", "Together these used 3.8 vCPU-hours."]}}